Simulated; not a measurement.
{"film": "amorphous In–Hf oxide (In:Hf = 5:1)", "defect": "an oxygen vacancy", "series": "Oxygen vacancies in amorphous In–Hf oxide (In:Hf = 5:1), from site to site", "method": "Plane-wave PAW DFT in our DFT code, at the one k-point (¼, ¼, ¼) and at the film's own fixed lattice. r²SCAN found the structures, with the middle of a smooth cutoff at 330 eV in the searches and then at 540 eV. HSE06, DD-PBE0 and HISS are single points at those structures, at 510 eV. DD-PBE0 has 1/ε∞ = 0.243 of exact exchange, by the film's calculated ε∞, and HISS is a double range-separated hybrid. An even number of electrons was relaxed without spin, and then tested for a lower magnetic state in r²SCAN, but in the hybrids only at saddles with a narrow gap. \"HSE06, relaxed\" is no single point, but has each structure converged again in HSE06. At each charge DFT relaxed starting structures about the site, and for a full shell that stayed there a learned potential proposed more. The lowest form at the site was taken, which needn't be the lowest in the cell. Where hops were searched, it then settled, step by step, into any lower minimum that it reaches with its electrons kept, either over less than 0.2 eV or, if that minimum is no hop away, by a way no higher than its lowest hop. Values are for the settled form unless they say otherwise. A vacancy lies at that O site of the perfect film which is left over when all O are matched to those by the least movement, so it can move while trapped electrons stay on some of the same metals. An ionised one often settles at another site, and its main level then includes that move. Annealing, which wasn't done, would let an ionised one find lower sites and the glass close up further about it, and so raise its levels. Where no other start held two electrons, some moved metals or an O by 1 to 3 Å to make room for them, and how fast such a form arises is unknown. A formation energy has the Fermi level at the conduction edge, counts O from ½O₂ and H from ½H₂ at rest, and has Kumagai and Oba's correction for a charge's images. A level (q/q′) is the Fermi level at which those charges tie. Levels are counted from the same method's conduction edge in the perfect cell, with its atoms at rest, so a negative one is in the gap and a positive one in the band. That edge is at Γ, from a 2×2×2 mesh. Electrons that spread over more than a quarter of the atoms are the band's, and give no value. Atoms' shares and charges, lengths and harmonic wavenumbers are r²SCAN's. A free energy adds the ideal gas and three modes for each atom that comes or goes, and no other change in the film's vibrations or edges. To see whether the glass itself had relaxed, each full shell's form was undone, with any missing O put back in the best of up to 25 holes. A form one hop away wasn't, and may include such a gain. It's the end of one of the lowest few hops, and others may end lower. A metal counts as bonded to O and to H within 2.65 and 2.45 Å for In and 2.75 and 2.45 Å for Hf. A bond to O is broken or made if it passes that by 0.15 Å on both sides. Coordinates are in Å from the O, the vacant site, the H or the middle of two H.", "film's_making": "The film is modelled by 6 cubic and periodic cells of 155 atoms, with no surface and no hydrogen of their own. They're fully oxidised (In at +3, Hf at +4), so no cation dopes them, and they have no carriers. A learned potential cooled each from a melt, at 30 K/ps from 1,900 to 700 K, at no pressure. Its cations began mixed at random, and cells so small can't show whether they would separate. 5 more of this film's cells were dropped for beginning to crystallise. r²SCAN relaxed the cells to zero pressure, though a cube keeps a shear stress, mostly of 1 to 2 GPa, and aged them: it put a vacancy (neutral, and +2) or a proton at each O, or a hydride beside each metal atom, relaxed, undid that and relaxed again, and kept forms that were over 0.04 eV lower with no O–O or metal–metal bond. A wider search can still find lower ones. A sputtered or ALD film isn't made so, and its structure may differ.", "known_errors": "A random sample of defects was repeated, across some tens of amorphous oxides of In or Sn with various other cations. At the same structures, 34 r²SCAN levels differed in VASP by 0.03 eV, and 70 formation energies by 0.05 (root mean squares; 2 and 4% of the gap). From each method's conduction edge, 136 levels lay on average 0.53 eV higher in r²SCAN than in the RPA with G₀W₀'s edge, and 0.38 higher in HSE06 (20 and 14% of G₀W₀'s gap). DD-PBE0's and HISS's differed from the RPA's by 2 and 4% of it (root mean squares), though their gaps are 19 and 23% wider. None of those was a one-electron level, or that of a hydroxyl's own search. The following tests are of the same methods in amorphous In–Ga–Zn oxides, and not in this film. At 34 sites r²SCAN's search was repeated with twice the effort and another seed. Of their 60 forms, 49 kept their energy within 0.05 eV. Seven came out lower, by up to 0.4 eV (about 30% of r²SCAN's gap), and four higher, by up to 0.75. Forms in five compositions were relaxed again in cells eight times as large, in r²SCAN at the lower cutoff and with no new search. Some bare vacancies then gave their electrons to the band, and fell by 0.4 to 1.5 eV (30% of r²SCAN's gap or more), so the small cell can hold forms that a film wouldn't. They were all three neutral ones whose filled level lay within 0.3 eV of the conduction edge, three of 13 from there to 0.7, and seven of nine at +1 within 0.6, but none of 13 deeper forms. With electrons kept at the defect, 39 levels moved by 0.05 eV (root mean square; 4% of that gap), and 81 formation energies by 0.06, but 20 others, in which more than five atoms move over 0.5 Å, by 0.18 (15%). Where the ionised vacancy barely stays at its site, how far it settles depends on the search. ", "lab_check": "Nothing that this method gives for defects in this film has been checked against measurements. Against six measured amorphous oxides with Sn or Mg, HSE06's gaps were on average 31% too narrow, and HISS's and DD-PBE0's 12 and 15% off (root mean squares). What follows is of the same method in oxides of In, Ga and Zn alone. We found no measured thermodynamic level or formation energy of this defect in an amorphous film, so those and their trends with composition are unchecked. In crystalline ZnO, each method makes the vacancy deep, with no stable +1 charge, as is observed. Its filled level's depth there was 32% (1.0 eV) less than its absorption peak's energy in HSE06, which misses our bar of 0.8 eV, and 9 to 11% less in DD-PBE0 and HISS. With no bar set, 53 neutral vacancies' filled levels in amorphous InGaZnO₄ were compared with the mean optical depths of states in two sorts of transistor, which were put down to vacancies only by comparison with DFT. On average HSE06's were 17 and 31% too shallow, DD-PBE0's 36 and 13% too deep, and HISS's within 15%. HSE06's gap of amorphous InGaZnO₄ is 21% under measured ones, and DD-PBE0's and HISS's are 8 to 9% over.", "cell": {"atoms": "In50 Hf10 O95", "side_Å": 12.74, "film's_density_g/cm³": 7.47}, "site": "cell 4, site 135 (In3), an O that was chosen at random, apart from its cell's others", "that_O_in_the_perfect_film": {"its_metals_(and_how_many_O_each_has)": "In at 2.10 Å (5 O), In at 2.12 Å (6 O), In at 2.15 Å (6 O)", "Bader_charge_e": -1.29, "electron's_potential_energy_over_the_mean_at_O_eV": 0.46, "atoms_within_3.5_Å_xyz": "O 0.00 0.00 0.00; In 1.08 -0.21 1.79; In -0.12 1.50 -1.49; In -0.44 -2.07 -0.40; O -2.30 1.08 -1.04; O -0.11 -2.06 1.85; O 1.57 -2.36 -1.05; O 0.94 1.87 2.19; In -2.20 1.86 1.02; O -1.75 -1.61 -2.06; O 3.01 -0.38 1.01; O -0.76 3.12 0.11; O 2.30 0.70 -2.14; O -0.23 0.39 -3.33; O -3.18 0.00 1.33; In 3.19 -0.83 -1.13"}, "cell's_gap_eV": {"r²SCAN": 1.6, "HSE06": 2.51, "DD-PBE0": 3.15, "HISS": 3.37, "HSE06, relaxed": 2.57}, "calculated_static_permittivity_in_the_correction": 18.2, "charges": [{"charge": "+2", "starting_structures": "29, of which 4 went to another place or bonding", "film's_change": {"furthest_move": "In by 0.49 Å", "bonds_broken": "1 In–O"}, "atoms_within_3.5_Å_xyz": "O -0.18 -1.68 1.58; In -0.48 -2.27 -0.44; In 1.40 -0.41 2.10; O -2.13 1.02 -1.01; In -0.24 1.88 -1.75; O 0.85 1.65 2.07; O 1.54 -2.35 -1.02; O -1.67 -1.58 -2.02; In -2.24 1.90 1.03; O 2.27 0.71 -2.08; O -0.74 3.12 0.10; O 3.07 -0.36 0.93; O -0.23 0.44 -3.32; O -3.17 0.00 1.30", "formation_energy_eV": {"r²SCAN": 2.92, "HSE06": 2.89, "DD-PBE0": 3.49, "HISS": 3.79, "HSE06, relaxed": 2.93}, "of_which_the_images'_correction_in_r²SCAN_eV": 0.32, "a_lower_form_one_hop_away": {"hop": "the vacancy moves", "barrier_in_r²SCAN_eV": 0.72, "formation_energy_eV": {"r²SCAN": 2.69, "HSE06": 2.76, "DD-PBE0": 3.35, "HISS": 3.81, "HSE06, relaxed": 2.74}}}, {"charge": "+1", "starting_structures": "3, of which 3 gave electrons to the conduction band", "no_form": "r²SCAN found none here, and the hybrids weren't tried."}, {"charge": "0", "starting_structures": "34, of which 12 gave electrons to the conduction band", "trapped_electrons": {"of_the_highest_filled_level": "In with 4 O has 23% (and gains 0.72 e), In with 4 O has 11% (and gains 0.32 e)", "closest_of_those_metals": "In–In at 3.28 Å, against 3.89 in the perfect film"}, "film's_change": {"furthest_move": "In by 0.63 Å", "move_over_0.5_Å": "1 In", "bonds_broken": "1 In–O"}, "atoms_within_3.5_Å_xyz": "In 0.20 0.99 -1.30; In 1.04 -0.17 1.65; In -0.46 -2.22 -0.41; O -2.10 1.10 -0.98; O -0.16 -1.97 1.73; O 0.92 1.87 2.15; O 1.57 -2.34 -1.02; O -1.73 -1.60 -2.01; In -2.20 2.00 1.03; O 3.01 -0.37 0.99; O 2.36 0.65 -2.14; O -0.08 0.19 -3.27; O -3.16 0.06 1.31; O 1.34 2.90 -1.36", "trapped_electrons'_Kohn–Sham_level_eV": {"r²SCAN": -0.62, "HSE06": -1.08, "DD-PBE0": -1.7, "HISS": -1.51, "HSE06, relaxed": -1.18}, "formation_energy_eV": {"r²SCAN": 3.78, "HSE06": 3.47, "DD-PBE0": 3.49, "HISS": 3.9, "HSE06, relaxed": 3.45}}], "level_(+2/0)_from_the_conduction_edge_eV": {"r²SCAN": 0.43, "HSE06": 0.29, "DD-PBE0": 0.0, "HISS": 0.05, "HSE06, relaxed": 0.26}, "that_level_with_the_lower_forms_one_hop_away_eV": {"r²SCAN": 0.55, "HSE06": 0.36, "DD-PBE0": 0.07, "HISS": 0.04, "HSE06, relaxed": 0.35}, "stable_charge_at_the_conduction_edge,_before_any_hop": {"r²SCAN": "+2", "HSE06": "+2", "DD-PBE0": "0", "HISS": "+2", "HSE06, relaxed": "+2"}, "those_methods_agree_on_it": false, "notes": ["At charge 0, r²SCAN's search found a way under 0.2 eV high on which it gives electrons to the conduction band.", "In DD-PBE0, the other charge is the stable one after that hop."], "note_on_the_runs": "A run of rough relaxations has up to four, with the time of all and the steps of the longest.", "run_times": ["rough r²SCAN relaxations of a search, in our DFT code, 23 runs (154 to 155 atoms): 69 to 1,366 s each on 4 vCPUs (AMD EPYC, Intel Xeon).", "relaxations with a learned potential, and not DFT, 2 runs (154 atoms): 5 to 7 s each on one shared H100.", "r²SCAN relaxation and single point, in our DFT code, 3 runs (154 to 155 atoms): 243 to 322 s each on 8 vCPUs (AMD EPYC, Intel Xeon).", "single points in HSE06, DD-PBE0, HISS, with the search for lower states, in our DFT code, 2 runs (154 atoms): 1,758 to 2,167 s each on 16 vCPUs (Intel Xeon).", "HSE06 relaxation and single point, in our DFT code, 2 runs (154 atoms): 602 to 1,646 s each on 16 vCPUs (AMD EPYC, Intel Xeon).", "the molecule O₂ in each method, in our DFT code (2 atoms): 53 s on one H200.", "r²SCAN force constants by finite differences, in our DFT code (155 atoms): 264 s on 8 vCPUs (AMD EPYC).", "single points in HSE06, DD-PBE0, HISS, with the search for lower states, in our DFT code (155 atoms): 56 s on one H100.", "HSE06 relaxation and single point, in our DFT code (155 atoms): 23 s on one H100.", "single points in r²SCAN, HSE06, DD-PBE0, HISS, with the search for lower states, in our DFT code (155 atoms): 185 s on one H100.", "single points in HSE06, with the search for lower states, in our DFT code (155 atoms): 44 s on one H100."]}